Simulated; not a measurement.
{"formula": "C10H10Cl2N6O", "space_group": "P-1", "property": "orbital make-up of the electronic states", "method": {"name": "r²SCAN+rVV10, with Löwdin's projections of the states", "program": "our DFT code", "known_error": "In our tests on 61 crystals, our DFT code and VASP agreed within 0.05 eV on a centre and 1 point on a share nine times in ten, but another choice of orbitals often changes a share by 10 to 60% of itself, and typically moves a centre by 0.1 eV, or by 0.3 for an early metal's d and 0.7 for a metal's p."}, "notes": ["Our DFT code projects the states on free atoms' orbitals, made orthogonal by Löwdin's method, and our own script averages over energy, so counts and shares are approximate.", "A shell's centre is the mean energy of the middle 80% of its filled states, over all its element's atoms, and its marks are the means around their 10% and 90% points. Its count includes its share of the bonds, so a formally empty shell has one too.", "Energies are from the valence-band top, and states are counted down to −12 eV. A shell may have gaps between its marks, so its centre is a mean and needn't be a level. Weight in a distant band can pull a mark far out, and the centre too.", "The shares of the highest filled and the lowest empty state are means over any states that are degenerate with them. Those within 0.3 eV can differ, since a flatter band nearby can outweigh that state.", "The rest of the states lies in shells that aren't named, such as most elements' outer s, or in no orbital, as between the atoms.", "The remaining notes are on the crystal's structure and ground state.", "In a crystal of molecules, the gap in r²SCAN+rVV10 was typically 35 to 45% narrower than by G₀W₀ in our tests."], "caution": "Some of these results are doubtful; see the notes after them.", "structure": {"cell": {"a": 7.295, "b": 7.397, "c": 12.006, "alpha": 95.37, "beta": 92.89, "gamma": 112.03}, "sites": [["C", "2i", 0.0818, 0.0453, 0.3699], ["C", "2i", 0.092, 0.1152, 0.6645], ["C", "2i", 0.1004, 0.2479, 0.4029], ["C", "2i", 0.0951, 0.3311, 0.9236], ["C", "2i", 0.152, 0.3658, 0.038], ["C", "2i", 0.1916, 0.4734, 0.8552], ["C", "2i", 0.3008, 0.5393, 0.0873], ["C", "2i", 0.3044, 0.1469, 0.6732], ["C", "2i", 0.3456, 0.6464, 0.9039], ["C", "2i", 0.3975, 0.6803, 0.0188], ["H", "2i", -0.0267, 0.1971, 0.8889], ["H", "2i", 0.1105, 0.552, 0.7021], ["H", "2i", 0.2115, 0.5767, 0.5272], ["H", "2i", 0.3042, 0.6449, 0.4122], ["H", "2i", 0.3364, 0.0599, 0.6042], ["H", "2i", 0.34, 0.5637, 0.177], ["H", "2i", 0.3458, 0.0998, 0.751], ["H", "2i", 0.3934, 0.3027, 0.6729], ["H", "2i", 0.4037, 0.3378, 0.4488], ["H", "2i", 0.5165, 0.8164, 0.0539], ["O", "2i", 0.0475, 0.707, 0.6032], ["N", "2i", 0.0255, 0.2599, 0.6925], ["N", "2i", 0.1436, 0.4463, 0.7383], ["N", "2i", 0.1764, 0.8059, 0.3225], ["N", "2i", 0.2393, 0.9897, 0.3627], ["N", "2i", 0.2837, 0.3769, 0.4381], ["N", "2i", 0.321, 0.5736, 0.4785], ["Cl", "2i", 0.0272, 0.1891, 0.1224], ["Cl", "2i", 0.475, 0.8153, 0.8176]], "relaxed_in": "r²SCAN+rVV10", "starting_structure": "a measured one from the Crystallography Open Database"}, "values": {"filled_shells": {"C 2p": {"electrons_per_atom": 2.7, "centre_eV": -5.41, "lower_mark_eV": -10.0, "upper_mark_eV": -1.2}, "H 1s": {"electrons_per_atom": 0.6, "centre_eV": -6.31, "lower_mark_eV": -10.3, "upper_mark_eV": -3.4}, "O 2p": {"electrons_per_atom": 4.7, "centre_eV": -3.27, "lower_mark_eV": -7.1, "upper_mark_eV": -1.1}, "N 2p": {"electrons_per_atom": 3.4, "centre_eV": -5.24, "lower_mark_eV": -10.5, "upper_mark_eV": -1.1}, "Cl 3p": {"electrons_per_atom": 5.1, "centre_eV": -3.34, "lower_mark_eV": -6.7, "upper_mark_eV": -1.6}}, "shares_within_0.3_eV_of_the_valence_band_top_percent": {"C 2p": 55, "N 2p": 23, "Cl 3p": 18, "O 2p": 1, "the rest": 2}, "shares_within_0.3_eV_of_the_conduction_band_bottom_percent": {"N 2p": 46, "C 2p": 39, "O 2p": 6, "H 1s": 3, "Cl 3p": 1, "the rest": 6}, "shares_of_the_highest_filled_state_percent": {"C 2p": 54, "N 2p": 31, "Cl 3p": 11, "O 2p": 1, "H 1s": 1, "the rest": 3}, "shares_of_the_lowest_empty_state_percent": {"C 2p": 43, "N 2p": 37, "O 2p": 10, "H 1s": 3, "Cl 3p": 1, "the rest": 6}}, "ground_state": {"method": "r²SCAN+rVV10", "program": "our DFT code", "energy_above_hull_meV_per_atom": 357, "magnetic_order": "none"}, "notes_on_the_results": {"notes": ["What a shell has below the lowest energy that is counted, as in the 2s bands of N, O and F, is left out, so its count can be short. That limit may run through a band here, so the marks and centres of H 1s and N 2p may depend on it."]}, "run_times": {"this_property": ["Our DFT code, r²SCAN+rVV10 single point with density of states (58 atoms, 48 k-points, 360-point k-mesh for the density of states): 2.1 min on 16 vCPUs (AMD EPYC)."]}}